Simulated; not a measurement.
{"formula": "Mg8Ag2Sn", "space_group": "Imm2", "property": "plasma frequency and Fermi velocity", "method": {"name": "r²SCAN", "program": "The DFT code and BoltzTraP2 26.3.1", "known_error": "In our tests on 28 metals, its plasma frequencies missed the measured ones by 13% in the median and were mostly too high, most of all in the magnets Fe and FeSn, at 1.7 and 2.6 times the measured."}, "notes": ["BoltzTraP2 interpolated the bands from 2800 irreducible k-points. The sums over the Fermi surface are at 300 K, without spin–orbit coupling. The plasma frequency is Drude's, unscreened. All electrons are taken to have one mean free path λ, which isn't calculated. Correlations that make electrons heavier are left out."], "values": {"plasma_frequency_eV": 4.84, "rms_fermi_velocity_1e5_m_per_s": 7.66, "resistivity_times_mean_free_path_1e-16_ohm_m2": 17.3, "lowest_plasma_frequency_eV": 4.32, "highest_plasma_frequency_eV": 5.26, "resistivity_times_mean_free_path_along_best_axis_1e-16_ohm_m2": 15.0, "resistivity_times_mean_free_path_along_worst_axis_1e-16_ohm_m2": 19.8}, "structure": {"cell": {"a": 4.716, "b": 14.301, "c": 6.91}, "sites": [["Mg", "2a", 0, 0, 0], ["Mg", "2b", 0, 0.5, 0.2119], ["Mg", "4d", 0, 0.165, 0.6826], ["Mg", "4d", 0, 0.2049, 0.1343], ["Mg", "4d", 0, 0.3767, 0.8408], ["Ag", "4d", 0, 0.3398, 0.4361], ["Sn", "2a", 0, 0, 0.4191]], "relaxed_in": "r²SCAN", "starting_structure": "a calculated one from the Alexandria database"}, "ground_state": {"method": "r²SCAN", "program": "dft", "energy_above_hull_meV_per_atom": 65, "magnetic_order": "none"}, "notes_on_the_results": {"notes": ["The plasma frequency is 5.26 eV along a, 4.89 along b and 4.32 along c, with a root mean square of 4.84. On their own k-mesh, these sums have 0.32 states per eV and atom at the Fermi level.", "The resistivity times λ is 15.0 × 10⁻¹⁶ Ω m² along a, 17.9 along b and 19.8 along c, with a harmonic mean of 17.3."]}, "run_times": {"this_property": ["r²SCAN single point with band energies, 10 runs (11 atoms, 192 k-points): from 11 s (bands at 65 k-points) to 67 s (bands at 1,400 k-points) on 16 vCPUs (AMD EPYC), summing to 5.9 min.", "BoltzTraP2, band interpolation and Boltzmann transport, 5 runs (11 atoms, 6 bands): from 6 s (65 irreducible k-points) to 59 s (2,800 irreducible k-points) on 4 vCPUs (AMD EPYC), summing to 95 s.", "Together these used 1.7 vCPU-hours."]}}